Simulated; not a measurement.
{"formula": "Ba3SrIn", "space_group": "C2/m", "property": "magnetic ground state among collinear orders", "method": {"name": "r²SCAN", "program": "dft", "known_error": "On metals with no moment on V to Ni or in an f shell in our tests, it told rightly whether a magnet has a net moment or is an antiferromagnet in 4 of 7, gave moments to 7 of 18 that have no magnetic order, and made weak magnets' moments several times too large. Its competing phases and elements may have used any of our builds. Put on one zero, their energies agreed within 0.13 meV per atom in nine of ten, but about one magnetic run in fifty ended in another state."}, "notes": ["The moments are spins alone, and a site's is that within a sphere whose radius is about 0.4 of its atom's shortest bond."], "caution": "Some of these results are doubtful; see the notes after them.", "structure": {"cell": {"a": 23.221, "b": 4.368, "c": 10.845, "beta": 105.06}, "sites": [["Ba", "4i", 0.0032, 0, 0.1785], ["Ba", "4i", 0.1765, 0, 0.8859], ["Ba", "4i", 0.1948, 0, 0.2984], ["Sr", "4i", 0.4068, 0, 0.459], ["In", "4i", 0.3936, 0, 0.9395]], "relaxed_in": "r²SCAN", "starting_structure": "a calculated one from the Alexandria database"}, "values": {"magnetic_order": "antiferromagnetic", "kind_of_order_is_decided_in_this_method": true, "net_moment_μB_per_formula_unit": 0.0, "site_moments_μB": {"In": [0.12, -0.12]}}, "ground_state": {"method": "r²SCAN", "program": "dft", "energy_above_hull_meV_per_atom": 35}, "notes_on_the_results": {"notes": ["By their coarse meshes of k-points, the list's energies can be several meV off.", "Spins are parallel out to 6.47 Å, and opposed in all of the In–In pairs at 7.45 Å and in none at 8.74 Å. Only some starts reach its moments, and DFT often gives such a metal moments that the real one lacks, so this one's may not be real.", "This is the lowest state found from six collinear starts. The list's distances and energies, per In, are from rougher runs with fewer k-points, on the structure relaxed from parallel spins. With the two compared states relaxed and with the full k-points, this state lies 8.5 meV per In below parallel spins. The list leaves out further states, from −76 up."]}}